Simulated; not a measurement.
{"formula": "Zr5Ir2Bi2", "space_group": "Cmce", "property": "electric field gradients and quadrupole couplings", "method": {"name": "r²SCAN", "program": "dft", "known_error": "These runs use's own PAW data, which differ from the ground state's."}, "notes": ["Spin–orbit coupling is left out, which can move the gradients at and beside Ir and Bi. In our tests it moved some heavy elements' by next to nothing, and Bi's in Bi₂Se₃ by over half."], "caution": "Some of these results are doubtful; see the notes after them.", "values": {"sites": {"Zr1": {"Vzz_1e21_V_per_m2": 13.3, "asymmetry": 0.41, "isotope": "91Zr", "quadrupole_coupling_size_MHz": 56.7, "highest_NQR_line_MHz": 16.5}, "Zr2": {"Vzz_1e21_V_per_m2": -1.11, "asymmetry": 0.43, "isotope": "91Zr", "quadrupole_coupling_size_MHz": 4.73, "highest_NQR_line_MHz": 1.37}, "Ir": {"Vzz_1e21_V_per_m2": -14.3, "asymmetry": 0.7, "isotope": "191Ir", "quadrupole_coupling_size_MHz": 282, "highest_NQR_line_MHz": 152}, "Bi": {"Vzz_1e21_V_per_m2": 17.3, "asymmetry": 0.68, "Vzz_axis": "at 90° to its shortest bond (to Zr)", "isotope": "209Bi", "quadrupole_coupling_size_MHz": 176, "highest_NQR_line_MHz": 28.2}}}, "structure": {"cell": {"a": 14.762, "b": 7.434, "c": 7.559}, "sites": [["Zr", "4a", 0, 0, 0], ["Zr", "16g", 0.1134, 0.1575, 0.3365], ["Ir", "8f", 0, 0.1402, 0.6297], ["Bi", "8d", 0.2089, 0, 0]], "relaxed_in": "r²SCAN", "starting_structure": "a guess, made by putting other elements into another crystal's structure, and relaxing or resizing it with learned potentials"}, "ground_state": {"method": "r²SCAN", "program": "dft", "energy_above_hull_meV_per_atom": 0, "magnetic_order": "none"}, "notes_on_the_results": {"notes": ["The gradients are for atoms at rest. Vzz is the tensor's principal value of largest size. A coupling is the size of eQVzz/h, for the isotope's tabulated quadrupole moment Q (Stone, IAEA, INDC(NDS)-0833, 2021, and for Bi arXiv:2503.19488). A site's number counts its element's sites in the structure's order.", "By Löwdin's projections in the DFT code, Bi's p orbital along the axis of Vzz holds 1.25 electrons, and the two across it 1.30 each on average. These counts move charge from anions to cations, so they compare only between sites with like neighbours, and to about 0.03 electron. In our tests an imbalance of under 0.2 electron followed the gradient poorly.", "The gradient at Ir is less sure than the known error says.", "At Zr1, Zr2 and Ir, a coarser mesh of k-points may change the gradient by up to a quarter, or by 0.04 × 10²¹ V/m² where it is small."]}, "run_times": {"this_property": ["r²SCAN single point with electric field gradients (18 atoms, 560 k-points): 5.3 min on 4 vCPUs (Intel Xeon).", "r²SCAN single point with electric field gradients on a coarser k-mesh as a check (18 atoms, 300 k-points): 2.5 min on 4 vCPUs (Intel Xeon).", "r²SCAN single point (18 atoms, 300 k-points): 24 s on 16 vCPUs (AMD EPYC).", "Together these used 38 vCPU-minutes."]}}